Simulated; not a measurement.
{"formula": "Cs2CdGe3Se8", "space_group": "P2_12_12_1", "property": "the gap and the moments in a hybrid functional", "method": {"name": "a hybrid functional, starting from the crystal as relaxed in r²SCAN+rVV10", "program": "dft", "settings": {"hybrid": "r2SCAN0"}, "run_in": "r²SCAN0", "as_run": ["The DFT code calculated the crystal as relaxed in r²SCAN+rVV10, with no atom moved, in r²SCAN0, which has 25% exact exchange at every range, with the rest of exchange and correlation from r²SCAN."], "in_general": "Bands and any moments are made self-consistent in the hybrid from the ground state's magnetic order, with atoms held and without spin–orbit coupling. The less a crystal screens, the more exact exchange it needs. In our tests against 125 nonmagnetic solids' measured gaps, HSE06 was mostly nearer where PBE0 gave under 5 eV, which averaged 0.5 too wide. PBE0 was nearer above. Beyond 6.5 eV both fell short. The DFT code gives the levels and the moments, and our own scripts find the band edges among them."}, "notes": ["The DFT code calculated the crystal as relaxed in r²SCAN+rVV10, with no atom moved, in r²SCAN0, which has 25% exact exchange at every range, with the rest of exchange and correlation from r²SCAN."], "values": {"band_gap_by_r²SCAN0_in_eV": 3.26}, "structure": {"cell": {"a": 7.716, "b": 12.597, "c": 17.847}, "sites": [["Cs", "4a", 0.2307, 0.1874, 0.3472], ["Cs", "4a", 0.2446, 0.1187, 0.9492], ["Cd", "4a", 0.0176, 0.0014, 0.6534], ["Ge", "4a", 0.0178, 0.5272, 0.3452], ["Ge", "4a", 0.2368, 0.5532, 0.675], ["Ge", "4a", 0.2412, 0.5633, 0.0167], ["Se", "4a", 0.0049, 0.9121, 0.2635], ["Se", "4a", 0.0005, 0.401, 0.4477], ["Se", "4a", 0.0065, 0.1279, 0.7717], ["Se", "4a", 0.0138, 0.1275, 0.5341], ["Se", "4a", 0.2177, 0.3687, 0.6408], ["Se", "4a", 0.2246, 0.1361, 0.1509], ["Se", "4a", 0.2317, 0.3785, 0.0496], ["Se", "4a", 0.2409, 0.365, 0.8414]], "relaxed_in": "r²SCAN+rVV10", "starting_structure": "a measured one from the Crystallography Open Database"}, "notes_on_the_results": {"notes": ["Band gap (r²SCAN0): 3.26 eV, indirect, from a point near k = (0, 0.31, 0) to Γ. At their nearest, the two edges' k-points lie 0.15 Å⁻¹ apart. The least direct gap is 3.30 eV, at a point near k = (0, 0.31, 0). r²SCAN+rVV10's own gap is 1.83 eV, and its least direct gap is 1.85 eV. Here k is in the reciprocal axes of the conventional cell."]}, "run_times": {"this_calculation": ["r²SCAN0 single point with band energies (56 atoms, 4 k-points, bands at 2 k-points): 3.3 min on 32 vCPUs (AMD EPYC)."]}}